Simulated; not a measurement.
{"formula": "La3Ni7Al2", "space_group": "R-3m", "property": "relaxed structure and formation energy", "method": {"name": "r²SCAN", "program": "dft", "known_error": "On alloys and other crystals with few anions or none in our tests, it missed measured formation enthalpies by 0.05 eV per atom and volumes by 1.5% on average. Its competing phases and elements may have used any of our builds. Put on one zero, their energies agreed within 0.13 meV per atom in nine of ten, but about one magnetic run in fifty ended in another state."}, "notes": ["A learned potential took the relaxation's first steps, and DFT finished it. No distortion of lower symmetry was looked for, except any that an order of spins or orbitals brings, so the crystal may be unstable against one.", "The hull is built from a list of measured and predicted phases of these elements, in the same method. Most of those were relaxed by a learned potential and then loosely by DFT, which in a few left the potential's cell as it was.", "In our tests the cohesive energies of 22 transition metals missed by 0.4 eV per atom on average, and a compound carries its elements' errors in proportion.", "The states at the Fermi level are averaged over about 0.1 eV.", "A label such as La1 counts that element's sites, in the structure's order.", "The formation energy is relative to double hcp La, ferromagnetic fcc Ni and fcc Al.", "Our list of phases has no other structure of this formula, so none was compared."], "structure": {"cell": {"a": 5.259, "c": 24.019}, "sites": [["La", "3a", 0, 0, 0], ["La", "6c", 0, 0, 0.143], ["Ni", "3b", 0, 0, 0.5], ["Ni", "18h", 0.1591, 0.8409, 0.4135], ["Al", "6c", 0, 0, 0.3295]], "relaxed_in": "r²SCAN", "before_relaxation": {"source": "a calculated one from the Alexandria database", "space_group": "R-3m", "cell": {"a": 5.297, "c": 24.179}, "sites": [["La", "3a", 0, 0, 0], ["La", "6c", 0, 0, 0.1425], ["Ni", "3b", 0, 0, 0.5], ["Ni", "18h", 0.1608, 0.8392, 0.4137], ["Al", "6c", 0, 0, 0.3302]]}}, "values": {"formation_energy_eV_per_atom": -0.39, "energy_above_hull_meV_per_atom": 35, "cohesive_energy_eV_per_atom": 4.69, "band_gap_eV": 0.0, "states_at_fermi_level_per_eV_per_atom": 0.54, "unenhanced_sommerfeld_coefficient_mJ_per_K2_per_mol_of_atoms": 1.27, "density_g_per_cm3": 7.63, "volume_Å3_per_atom": 15.98, "magnetic_order": "none", "dimensions_of_bonding": 3, "is_polar": false, "nearest_neighbours_Å": {"Ni–Al": 2.42, "Ni–Ni": 2.51, "La–Ni": 3.03, "La–Al": 3.04}, "neighbours": {"La1": "6 Al at 3.04 Å, 12 Ni at 3.26 Å and 2 La at 3.43 Å", "La2": "12 Ni (6 at 3.03 and 6 at 3.09 Å) and 4 La (3 at 3.24 and 1 at 3.43 Å)", "Ni1": "6 Ni at 2.53 Å and 6 La at 3.09 Å [icosahedron]", "Ni2": "2 Al at 2.42 and 2.49 Å, 5 Ni (2 at 2.51, 1 at 2.53 and 2 at 2.75 Å) and 5 La (2 at 3.03, 1 at 3.09 and 2 at 3.26 Å) [icosahedron]", "Al": "6 Ni (3 at 2.42 and 3 at 2.49 Å), 3 La at 3.04 Å and 3 Al at 3.04 Å"}, "lowest_mixture_of_other_formulas": [{"formula": "LaNi2Al", "space_group": "R-3m", "share_of_atoms": 0.548, "formation_energy_eV_per_atom": -0.5, "structure_is_from": "Alexandria"}, {"formula": "La7Ni16", "space_group": "I-42m", "share_of_atoms": 0.274, "formation_energy_eV_per_atom": -0.278, "structure_is_from": "the Materials Project"}, {"formula": "LaNi4Al", "space_group": "Cmmm", "share_of_atoms": 0.179, "formation_energy_eV_per_atom": -0.419, "structure_is_from": "the Materials Project"}], "energy_above_that_mixture_meV_per_atom": 35}, "notes_on_the_results": {"notes": ["The relaxed crystal is itself among the listed phases, one from Alexandria.", "No lower state came from starting with parallel spins."]}, "run_times": {"relaxation_and_ground_state": ["The learned potential PET-OMat, first guess at the structure, which DFT may not use (12 atoms): 9 s on 4 vCPUs (AMD EPYC).", "r²SCAN single point, 5 runs (12 atoms): from 12 s (196 k-points, light settings) to 26 s (196 k-points, spin-polarised, light settings) on 4 vCPUs, summing to 81 s.", "r²SCAN relaxation (12 atoms, 196 k-points, 6 steps): 11 s on 16 vCPUs (AMD EPYC).", "r²SCAN single point with band energies (12 atoms, 256 k-points, bands at 150 k-points): 14 s on 16 vCPUs (AMD EPYC).", "Together these used 13 vCPU-minutes."]}}